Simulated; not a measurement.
{"formula": "MoRhP2", "space_group": "P6_3/mmc", "property": "optical response and colour of a metal", "method": {"name": "r²SCAN", "program": "dft", "known_error": "In our tests on 21 metals, its reflectance near 633 nm missed the measured one by 4 percentage points in the median, but by 19 to 28 in copper, TiN and AuAl₂, and in an earlier test by 38 in VN."}, "notes": ["The spectrum is that of independent particles, without local fields or spin–orbit coupling. The free electrons' damping isn't calculated, but taken as 0.1 eV. The transitions between bands are smeared by 0.1 eV, and their lifetimes, which would smooth peaks and dips, are left out.", "A reflectance is a flat surface's at normal incidence, and the colour is that of its mirror reflection in daylight. They and ε are means over polarisations. The film is free-standing and has that mean ε, and the sunlight is AM1.5G. The sphere is far smaller than the wavelength, and a value for a range is a mean over photon energy. The dip is the lowest clear local minimum from 390 to 750 nm, and its place is only rough.", "The lowest plasmon is taken as the first energy at which ε₁ rises through zero with an ε₂ under 2, or under 5 if that zero is sharp. The strongest peak of energy loss can lie far higher. Over 8 eV ε₁ often grazes zero, so the plasmon can be many eV wide, and another zero could have counted. Its energy hasn't been tested against measurement."], "values": {"unscreened_plasma_energy_of_free_electrons_eV": 4.25, "least_unscreened_plasma_energy_over_polarisations_eV": 4.09, "polarisation_of_plasmon_and_onset": "along c", "lowest_plasmon_eV": 21.65, "interband_onset_eV": 0.73, "reflectance_percent": {"450 nm": 52, "550 nm": 53, "633 nm": 49, "650 nm": 48}, "permittivity_at_633_nm": {"ε1": 12, "ε2": 18}, "dip_in_reflectance": {"wavelength_nm": 650, "reflectance_percent": 48}, "interband_ε2": {"0.5 eV": 4.5, "0.75 eV": 5.6, "1 eV": 16, "1.25 eV": 26, "1.5 eV": 24, "2 eV": 19, "3 eV": 17, "5 eV": 11}, "colour_CIELAB": {"L*": 77, "a*": -2, "b*": 0, "C*": 2}, "sunlight_absorbed_by_an_opaque_piece_percent": 48, "daylight_through_a_10_nm_film_percent": 19, "width_of_hyperbolic_range_eV": 0.0, "absorption_of_a_small_sphere_in_water_um2_per_um3": {"400 to 700 nm": 11, "700 to 1350 nm": 3.8}, "mean_interband_ε2_from_800_to_2500_nm": 16}, "structure": {"cell": {"a": 3.388, "c": 11.63}, "sites": [["Mo", "2b", 0, 0, 0.25], ["Rh", "2a", 0, 0, 0], ["P", "4f", "1/3", "2/3", 0.1206]], "relaxed_in": "r²SCAN", "starting_structure": "a calculated one from the Alexandria database"}, "ground_state": {"method": "r²SCAN", "program": "dft", "energy_above_hull_meV_per_atom": 70, "magnetic_order": "none"}, "notes_on_the_results": {"notes": ["The free electrons' plasma energy is 4.25 eV (4.1 across c and 4.6 along c). The plasmon is given for light polarised along c, where the crystal conducts best. That polarisation's ε₁ first rises through zero at 0.82 eV, but with an ε₂ of 6.2 that is too damped to count as a plasmon. The lowest zero that is sharp, or has little loss, is the plasmon at 21.65 eV.", "Up to 8 eV, the mean ε₂ of the transitions between bands has local peaks of 26 at 1.3 eV, 24 at 2.2 eV and 14 at 6.2 eV. For light polarised along c, the ε₂ of the transitions between bands first reaches 1 at 0.73 eV. A clear window, in which it stays under 1 just above the plasmon, is looked for only where the plasmon lies under 5 eV.", "Between 0.5 and 5 eV, a small sphere of it in water absorbs with its most prominent peak at 4.04 eV, where its cross-section for each volume is 34 μm² per μm³ and ε is 1.9 + 8.2i for the polarisation that absorbs most. The sphere's plasmon needs ε₁ near −3.5 and a small ε₂.", "From 2.84 eV to 3.31 eV, ε₁ is negative for one polarisation and positive for another, and that is the widest of several such stretches. But to count as hyperbolic it has to be larger in size than ε₂ in both, and no such range is 0.05 eV wide. Within that stretch it comes nearest at 3.08 eV, where ε is −2.1 + 14i across c and 4.0 + 17i along c."]}, "run_times": {"this_property": ["r²SCAN single point with independent-particle optics (8 atoms, 676 k-points, 98 bands, k·p interpolation between the k-points): 2.5 min on 4 vCPUs (Intel Xeon)."]}}